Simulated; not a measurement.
{"formula": "CuHgInTe3", "space_group": "Cm", "property": "Seebeck coefficient against doping and temperature", "of": {"carriers": "electrons"}, "method": {"name": "Boltzmann equation at a constant relaxation time, on r²SCAN's bands with spin–orbit coupling and without rVV10", "program": "The DFT code and BoltzTraP2 26.3.1", "known_error": "In our tests on six undoped semimetals at 300 K, it had the wrong sign in four, and missed the measured coefficients by 9 to 177 μV/K. In later tests with the DFT code on ScAs and WSi₂, whose bands overlap by over 1 eV, it had the right signs, and missed their small coefficients by up to 7 μV/K. In our tests on 18 doped crystals with gaps under 1 eV in r²SCAN, it missed 76 measured coefficients by 24 μV/K in the median, and nine in ten by under 100."}, "notes": ["BoltzTraP2 interpolated the bands from 414 k-points that symmetry leaves distinct, and misses further points near the edges by about 2 meV.", "The undoped values hang on the gap, and the coefficient above all on the assumption that electrons and holes have the same relaxation time.", "Each mass is that of one parabolic band with as many electrons and the same conductivity or Seebeck coefficient. Those are of the electrons alone, and count the undoped crystal's own among them.", "The values without an axis are for grains of all orientations side by side. In so low a symmetry the axes are the conductivity's principal ones, which are found anew at each doping and temperature.", "While one sign of carrier conducts, the coefficient depends on how the relaxation time changes with energy, and not on its length. The second set of values has scattering in proportion to the density of states, which in doped crystals missed measurements by more, nearly always falling short, and sometimes had the wrong sign.", "Doping only moves the Fermi level in the static crystal's bands, which is crude at 10²¹ per cm³. Phonon drag and polarons are left out, and whether the crystal can be so doped or so heated isn't calculated.", "The remaining notes are on the crystal's structure and ground state.", "r²SCAN+rVV10 puts Cu's and Ag's filled d levels too high, so such a compound's gap is typically 0.6 to 1.1 eV too narrow, and can close."], "caution": "Some of these results are doubtful; see the notes after them.", "values": {"net_doping_per_cm3": [1e+18, 1e+19, 1e+20, 1e+21], "seebeck_coefficient_microvolt_per_K": {"300 K": [-91, -45, null, null], "600 K": [-76, -94, -109, null], "900 K": [-82, -124, -150, null]}, "seebeck_coefficient_with_scattering_by_density_of_states_microvolt_per_K": {"300 K": [-46, -1, null, null], "600 K": [-47, -8, 51, null], "900 K": [-41, -21, 43, null]}, "seebeck_coefficient_by_axis_microvolt_per_K": {"best conducting": {"300 K": [-94, -45, null, null], "600 K": [-84, -95, -107, null], "900 K": [-92, -130, -145, null]}, "second": {"300 K": [-78, -46, null, null], "600 K": [-45, -93, -123, null], "900 K": [-51, -117, -163, null]}, "third": {"300 K": [-104, -43, null, null], "600 K": [-102, -93, -91, null], "900 K": [-104, -125, -137, null]}}, "conductivity_over_relaxation_time_1e18_per_ohm_m_s": {"300 K": [0.59, 2.7, null, null], "600 K": [1.2, 2.6, 13, null], "900 K": [2.3, 2.9, 12, null]}, "conductivity_over_relaxation_time_by_axis_1e18_per_ohm_m_s": {"best conducting": {"300 K": [0.65, 3.0, null, null], "600 K": [1.3, 2.9, 14, null], "900 K": [2.5, 3.3, 14, null]}, "second": {"300 K": [0.6, 2.6, null, null], "600 K": [1.2, 2.5, 14, null], "900 K": [2.3, 2.9, 13, null]}, "third": {"300 K": [0.51, 2.5, null, null], "600 K": [1.1, 2.4, 9.7, null], "900 K": [2.0, 2.6, 9.5, null]}}, "undoped_seebeck_coefficient_microvolt_per_K": {"300 K": -73, "600 K": -64, "900 K": -75}, "undoped_seebeck_coefficient_with_scattering_by_density_of_states_microvolt_per_K": {"300 K": -79, "600 K": -54, "900 K": -44}, "undoped_seebeck_coefficient_by_axis_microvolt_per_K": {"best conducting": {"300 K": -85, "600 K": -74, "900 K": -86}, "second": {"300 K": -38, "600 K": -27, "900 K": -41}, "third": {"300 K": -102, "600 K": -96, "900 K": -100}}, "undoped_conductivity_over_relaxation_time_1e18_per_ohm_m_s": {"300 K": 0.38, "600 K": 1.1, "900 K": 2.2}, "undoped_conductivity_over_relaxation_time_by_axis_1e18_per_ohm_m_s": {"best conducting": {"300 K": 0.42, "600 K": 1.2, "900 K": 2.4}, "second": {"300 K": 0.42, "600 K": 1.2, "900 K": 2.3}, "third": {"300 K": 0.32, "600 K": 1.0, "900 K": 1.9}}, "undoped_carriers_of_each_sign_per_cm3": {"300 K": 6.5e+17, "600 K": 2.9e+18, "900 K": 8.1e+18}, "fermi_level_above_the_conduction_band_bottom_eV": {"300 K": [0.08, 0.25, null, null], "600 K": [0.12, 0.23, 0.49, null], "900 K": [0.16, 0.21, 0.45, null]}, "conductivity_mass_in_electron_masses": {"300 K": [0.059, 0.1, null, null], "600 K": [0.085, 0.11, 0.22, null], "900 K": [0.13, 0.14, 0.24, null]}, "seebeck_mass_in_electron_masses": {"300 K": [0.044, 0.07, null, null], "600 K": [0.06, 0.083, 0.43, null], "900 K": [0.11, 0.14, 0.44, null]}, "highest_power_factor_over_relaxation_time_1e10_W_per_m_K2_s": {"300 K": 3.8, "600 K": 16, "900 K": 33}, "doping_at_that_power_factor_per_cm3": {"300 K": 8e+19, "600 K": 1e+20, "900 K": 1e+20}, "seebeck_coefficient_at_that_power_factor_microvolt_per_K": {"300 K": -59, "600 K": -108, "900 K": -143}, "gap_of_these_bands_eV": 0.01}, "structure": {"cell": {"a": 14.804, "b": 4.451, "c": 6.318, "beta": 115.28}, "sites": [["Cu", "2a", 0, 0, 0], ["Hg", "2a", 0.3403, 0, 0.3237], ["In", "2a", 0.6626, 0, 0.6389], ["Te", "2a", 0.1544, 0, 0.9096], ["Te", "2a", 0.5006, 0, 0.2007], ["Te", "2a", 0.845, 0, 0.605]], "relaxed_in": "r²SCAN+rVV10", "starting_structure": "a calculated one, made by putting other elements into a structure from the Materials Project or the Crystallography Open Database and relaxing it with the learned potential PET-OMat"}, "ground_state": {"method": "r²SCAN+rVV10", "program": "dft", "energy_above_hull_meV_per_atom": 4, "magnetic_order": "none"}, "notes_on_the_results": {"notes": ["The undoped crystal's own electrons and holes change the coefficient by 10 μV/K or more up to 10¹⁸ per cm³ at 300 K, up to 10¹⁸ at 600 K and up to 10¹⁹ at 900 K, and the second set's often at heavier doping and lower temperature too. Those values hang on the gap, and on giving electrons and holes the same relaxation time. r²SCAN usually makes a gap too narrow. HSE06 gives these bands a gap of 0.34 eV.", "The bands have next to no gap or overlap, against a gap or overlap of under 0.05 eV without spin–orbit coupling. A narrow gap or an overlap can change much with the method, and these results with it.", "Within 0.3 eV of their bottom, the conduction bands have minima at Γ (one valley).", "If the real crystal has a gap, even HSE06 may leave it too narrow or closed, since the structure was relaxed without one, which can move the bonds that set it.", "A null Seebeck coefficient at one doping is where the Fermi level would lie over 0.5 eV beyond the gap, which wasn't calculated.", "The highest power factor is sought among the dopings of 10¹⁷ to 10²¹ per cm³ that give the coefficient the carriers' own sign, and leave the Fermi level within 0.5 eV of the gap. At 300, 600 and 900 K it is still rising at one of those limits. At 300 K its coefficient is under 100 μV/K in size, so the carriers' own conduction of heat would leave a poor thermoelectric."]}, "run_times": {"this_property": ["r²SCAN single point, 2 runs (6 atoms): 8 s (48 k-points) and 58 s (480 k-points) on 4 vCPUs (Intel Xeon).", "r²SCAN single point with band energies, 4 runs (6 atoms, 243 k-points): from 16 s (bands at 15 k-points) to 75 s (bands at 1,074 k-points) on 4 vCPUs, summing to 2.4 min.", "r²SCAN+SOC single point with band energies, 4 runs (6 atoms, 243 k-points): from 38 s (bands at 56 k-points) to 66 s (bands at 179 k-points) on 16 vCPUs (AMD EPYC), summing to 3.4 min.", "BoltzTraP2, band interpolation and Boltzmann transport (6 atoms, 10 bands, 414 irreducible k-points): 16 s on 4 vCPUs (AMD EPYC).", "BoltzTraP2, band interpolation and search for valleys (6 atoms, 10 bands, 414 irreducible k-points): 13 s on 4 vCPUs (AMD EPYC).", "Together these used 71 vCPU-minutes."]}}